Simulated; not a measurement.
{"formula": "Sr3Fe2(SeO3)6", "space_group": "R-3c", "property": "Bader charges", "method": {"name": "r²SCAN+U (U = 2.5 eV on Fe), with Bader's analysis of the density", "program": "our DFT code", "known_error": "In our tests on over 100 crystals, our DFT code's and VASP's mean charges of an element differed by 0.01 e in the median, and by about 0.3 e at most, in perchlorates, where our DFT code's match a calculation with all the electrons."}, "notes": ["A Bader charge is not an oxidation state: in a salt it's usually smaller, and in an alloy it also counts how the atoms share the space.", "Our own script averages the atoms' charges, and gives any maximum of the density on a bond between two like atoms of a non-metal or metalloid to those atoms.", "The remaining notes are on the crystal's structure and ground state.", "In our tests on oxides, the gap in r²SCAN with a U missed measured ones by 0.5 eV on average, and was about as often too wide as too narrow.", "r²SCAN+U can choose the wrong magnetic order, or give one to a crystal that really has none."], "structure": {"cell": {"a": 8.823, "c": 39.382}, "sites": [["Sr", "18e", 0.4124, 0, 0.25], ["Fe", "6a", 0, 0, 0.25], ["Fe", "6b", 0, 0, 0], ["Se", "36f", 0.0019, 0.2859, 0.8043], ["O", "36f", 0.0386, 0.1973, 0.0313], ["O", "36f", 0.0619, 0.2379, 0.3882], ["O", "36f", 0.0968, 0.2141, 0.2194]], "relaxed_in": "r²SCAN+U (U = 2.5 eV on Fe)", "starting_structure": "a calculated one from the Materials Project"}, "values": {"mean_charges_e": {"Sr": 1.71, "Fe": 2.0, "Se": 2.04, "O": -1.19}, "mean_basin_volumes_Å3": {"Sr": 17.1, "Fe": 7.6, "Se": 16.4, "O": 15.2}}, "ground_state": {"method": "r²SCAN+U", "program": "our DFT code", "energy_above_hull_meV_per_atom": 0, "magnetic_order": "ferrimagnetic"}, "notes_on_the_results": {"notes": ["The remaining notes are on the crystal's structure and ground state.", "Its opposed Fe moments are equal, as in an antiferromagnet, and it counts as ferrimagnetic only because no symmetry relates their sites."]}, "run_times": {"this_property": ["Our DFT code, r²SCAN+U single point with Bader charges (58 atoms, 64 k-points, spin-polarised): 1.9 min on 16 vCPUs (AMD EPYC)."]}}